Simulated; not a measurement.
{"formula": "Ni5Zn2Ga", "space_group": "I4/mmm", "property": "orbital make-up of the electronic states", "method": {"name": "r²SCAN, with Löwdin's projections of the states", "program": "our DFT code", "known_error": "In our tests on 61 crystals, our DFT code and VASP agreed within 0.05 eV on a centre and 1 point on a share nine times in ten, but another choice of orbitals often changes a share by 10 to 60% of itself, and typically moves a centre by 0.1 eV, or by 0.3 for an early metal's d and 0.7 for a metal's p."}, "notes": ["Our DFT code projects the states on free atoms' orbitals, made orthogonal by Löwdin's method, and our own script averages over energy, so counts and shares are approximate.", "A shell's centre is the mean energy of the middle 80% of its filled states, over all its element's atoms, and its marks are the means around their 10% and 90% points. Its count includes its share of the bonds, so a formally empty shell has one too.", "In our tests against measurement (in arXiv:1505.05245 and arXiv:2007.11150), r²SCAN put the d states of Zn and Cd 1.6 to 3.2 eV too high.", "Energies are from the Fermi level, and states are counted down to −12 eV, or −17 for Zn 3d, Ga 4s and Ga 4p. A shell may have gaps between its marks, so its centre is a mean and needn't be a level. Weight in a distant band can pull a mark far out, and the centre too.", "Densities of states are of both spins, and are converged to about 5%, except beside narrow peaks and in dips. Those at the Fermi level are averaged over about 0.1 eV, so beside a steep edge they take in its tail.", "The rest of the states lies in shells that aren't named, such as most elements' outer s, or in no orbital, as between the atoms. Most metals' empty p shells aren't projected on, so their neighbours' counts and shares take in part of that weight."], "values": {"filled_shells": {"Ni 3d": {"electrons_per_atom": 9.0, "centre_eV": -1.83, "lower_mark_eV": -3.5, "upper_mark_eV": -0.6}, "Zn 3d": {"electrons_per_atom": 10.0, "centre_eV": -7.52, "lower_mark_eV": -8.0, "upper_mark_eV": -6.8}, "Ga 4s": {"electrons_per_atom": 1.3, "centre_eV": -7.65, "lower_mark_eV": -9.8, "upper_mark_eV": -3.3}, "Ga 4p": {"electrons_per_atom": 2.7, "centre_eV": -4.26, "lower_mark_eV": -7.4, "upper_mark_eV": -1.9}}, "states_at_the_fermi_level_per_eV_per_atom": 0.54, "mean_states_per_eV_per_atom_in_ranges_from_the_fermi_level": {"−1.5 to 0 eV": 1.76, "−0.3 to 0 eV": 0.99, "0 to 0.3 eV": 0.45, "0 to 1.5 eV": 0.39}, "shares_at_the_fermi_level_percent": {"Ni 3d": 76, "Ga 4p": 6, "Ga 4s": 1, "Zn 3d": 1, "the rest": 16}, "states_at_the_fermi_level_per_eV_per_atom_of_its_element": {"Ni 3d": 0.66, "Zn 3d": 0.015, "Ga 4s": 0.038, "Ga 4p": 0.27}}, "structure": {"cell": {"a": 3.748, "c": 12.873}, "sites": [["Ni", "2a", 0, 0, 0], ["Ni", "8g", 0, 0.5, 0.1233], ["Zn", "4e", 0, 0, 0.2485], ["Ga", "2b", 0, 0, 0.5]], "relaxed_in": "r²SCAN", "starting_structure": "a calculated one from the Alexandria database"}, "ground_state": {"method": "r²SCAN", "program": "our DFT code", "energy_above_hull_meV_per_atom": 23, "magnetic_order": "none"}, "notes_on_the_results": {"notes": ["Within 1.5 eV of the Fermi level the density of states, per eV and atom and averaged over about 0.1 eV, is highest (2.76) at −1.25 eV. It stays above half of that from −2.08 to −0.63 eV, which reaches beyond those 1.5 eV. Within 1.5 eV of the Fermi level it is lowest (0.25) at the upper end of that range."]}, "run_times": {"this_property": ["Our DFT code, r²SCAN single point with density of states (8 atoms, 10×10×10 k-mesh, 18×18×18 k-mesh for the density of states): 22 s on 16 vCPUs (AMD EPYC)."]}}